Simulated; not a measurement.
{"formula": "C11H17ClO2", "space_group": "P-1", "property": "Bader charges", "method": {"name": "r²SCAN+rVV10, with Bader's analysis of the density", "program": "our DFT code", "known_error": "In our tests on over 100 crystals, our DFT code's and VASP's mean charges of an element differed by 0.01 e in the median, and by about 0.3 e at most, in perchlorates, where our DFT code's match a calculation with all the electrons."}, "notes": ["Sites are numbered by element in the order of the structure's list, and are given only where an element's atoms differ by 0.05 e or more.", "A Bader charge is not an oxidation state: in a salt it's usually smaller, and in an alloy it also counts how the atoms share the space.", "Our own script averages the atoms' charges, and gives any maximum of the density on a bond between two like atoms of a non-metal or metalloid to those atoms.", "The remaining notes are on the crystal's structure and ground state.", "In a crystal of molecules, the gap in r²SCAN+rVV10 was typically 35 to 45% narrower than by G₀W₀ in our tests."], "caution": "The crystal's structure or ground state is in some doubt; see the notes after the results.", "values": {"mean_charges_e": {"C": 0.11, "H": 0.08, "O": -1.16, "Cl": -0.29}, "charges_of_unlike_sites_e": {"C1": 0.02, "C2": 0.02, "C3": 0.48, "C4": 0.54, "C5": -0.04, "C6": 0.04, "C7": 0.07, "C8": 0.01, "C9": 0.0, "C10": 0.01, "C11": 0.02, "H1": 0.59, "H2": 0.0, "H3": 0.01, "H4": 0.06, "H5": 0.02, "H6": 0.0, "H7": 0.04, "H8": 0.62, "H9": 0.0, "H10": 0.02, "H11": 0.04, "H12": 0.01, "H13": -0.01, "H14": -0.02, "H15": 0.06, "H16": 0.02, "H17": 0.0}, "mean_basin_volumes_Å3": {"C": 8.0, "H": 6.2, "O": 15.9, "Cl": 31.8}}, "structure": {"cell": {"a": 5.982, "b": 6.762, "c": 13.295, "alpha": 77.88, "beta": 80.29, "gamma": 85.09}, "sites": [["C", "2i", 0.1176, 0.3066, 0.2051], ["C", "2i", 0.0467, 0.2783, 0.8347], ["C", "2i", 0.1589, 0.18, 0.6239], ["C", "2i", 0.0966, 0.3944, 0.6428], ["C", "2i", 0.1264, 0.658, 0.1009], ["C", "2i", 0.2122, 0.4441, 0.1026], ["C", "2i", 0.1763, 0.4193, 0.7451], ["C", "2i", 0.1322, 0.6385, 0.7605], ["C", "2i", 0.4138, 0.1366, 0.61], ["C", "2i", 0.4334, 0.3656, 0.7353], ["C", "2i", 0.5018, 0.1582, 0.7084], ["H", "2i", 0.0589, 0.928, 0.4449], ["H", "2i", 0.1403, 0.1496, 0.1947], ["H", "2i", 0.0785, 0.0717, 0.6905], ["H", "2i", 0.0937, 0.1177, 0.8467], ["H", "2i", 0.0885, 0.5799, 0.3492], ["H", "2i", 0.2174, 0.3184, 0.2654], ["H", "2i", 0.1642, 0.3939, 0.0361], ["H", "2i", 0.0851, 0.6314, 0.5301], ["H", "2i", 0.2305, 0.6593, 0.8198], ["H", "2i", 0.199, 0.7387, 0.6878], ["H", "2i", 0.3977, 0.4346, 0.0905], ["H", "2i", 0.4533, 0.984, 0.5943], ["H", "2i", 0.4387, 0.0374, 0.7734], ["H", "2i", 0.313, 0.8634, 0.3017], ["H", "2i", 0.4922, 0.2447, 0.5426], ["H", "2i", 0.4833, 0.518, 0.3268], ["H", "2i", 0.4911, 0.375, 0.8078], ["O", "2i", 0.0714, 0.1546, 0.5327], ["O", "2i", 0.2011, 0.5324, 0.5558], ["Cl", "2i", 0.2735, 0.8371, 1.0025]], "relaxed_in": "r²SCAN+rVV10", "starting_structure": "a measured one from the Crystallography Open Database"}, "ground_state": {"method": "r²SCAN+rVV10", "program": "our DFT code", "energy_above_hull_meV_per_atom": 142, "magnetic_order": "none"}, "notes_on_the_results": {"notes": ["The remaining notes are on the crystal's structure and ground state.", "The crystal's relaxation moved far from the starting structure.", "Its cell's b ends 6% shorter than in the measured structure from which it began. The calculation leaves out thermal and zero-point expansion."]}, "run_times": {"this_property": ["Our DFT code, r²SCAN+rVV10 single point with Bader charges (62 atoms, 96 k-points): 35 s on 16 vCPUs (AMD EPYC)."]}}